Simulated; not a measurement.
{"formula": "Zr2GaC", "space_group": "R-3m", "property": "plasma frequency and Fermi velocity", "method": {"name": "r²SCAN", "program": "The DFT code and BoltzTraP2 26.3.1", "known_error": "In our tests on 28 metals, its plasma frequencies missed the measured ones by 13% in the median and were mostly too high, most of all in the magnets Fe and FeSn, at 1.7 and 2.6 times the measured."}, "notes": ["BoltzTraP2 interpolated the bands from 319 irreducible k-points. The sums over the Fermi surface are at 300 K, without spin–orbit coupling. The plasma frequency is Drude's, unscreened. All electrons are taken to have one mean free path λ, which isn't calculated. Correlations that make electrons heavier are left out."], "caution": "The crystal's structure or ground state is in some doubt; see the notes after the results.", "structure": {"cell": {"a": 3.332, "c": 21.037}, "sites": [["Zr", "6c", 0, 0, 0.2271], ["Ga", "3a", 0, 0, 0], ["C", "3b", 0, 0, 0.5]], "relaxed_in": "r²SCAN", "starting_structure": "a calculated one from the Alexandria database"}, "values": {"plasma_frequency_eV": 4.19, "rms_fermi_velocity_1e5_m_per_s": 6.09, "resistivity_times_mean_free_path_1e-16_ohm_m2": 17.3, "lowest_plasma_frequency_eV": 2.75, "highest_plasma_frequency_eV": 4.74, "resistivity_times_mean_free_path_along_best_axis_1e-16_ohm_m2": 13.6, "resistivity_times_mean_free_path_along_worst_axis_1e-16_ohm_m2": 38.4}, "ground_state": {"method": "r²SCAN", "program": "dft", "energy_above_hull_meV_per_atom": 49, "magnetic_order": "none"}, "notes_on_the_results": {"notes": ["The plasma frequency is 4.74 eV in the ab plane and 2.75 along c, with a root mean square of 4.19.", "The resistivity times λ is 13.6 × 10⁻¹⁶ Ω m² in the ab plane and 38.4 along c, with a harmonic mean of 17.3.", "The remaining notes are on the crystal's structure and ground state.", "Another structure of this formula, one built by analogy in space group P6_3/mmc, lies 11 meV per atom below the crystal."]}, "run_times": {"this_property": ["r²SCAN single point with band energies, 3 runs (4 atoms, 722 k-points): from 12 s (bands at 132 k-points) to 15 s (bands at 320 k-points) on 4 vCPUs (Intel Xeon), summing to 42 s.", "BoltzTraP2, band interpolation and Boltzmann transport, 2 runs (4 atoms, 2 bands): 5 s (132 irreducible k-points) and 5 s (319 irreducible k-points) on 4 vCPUs (AMD EPYC).", "Together these used 3.5 vCPU-minutes."]}}